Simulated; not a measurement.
{"formula": "Cu2CdSiTe4", "space_group": "I-42m", "property": "infrared spectrum", "method": {"name": "r²SCAN+rVV10, from the harmonic vibrations at Γ and the Born charges, with the response to a field in r²SCAN", "program": "dft", "known_error": "In our tests of r²SCAN on 200 measured infrared and Raman lines of 41 crystals, half of the frequencies were within 1.6% and nine in ten within 7%, soft ones worst, but no intensity was compared with a measurement."}, "notes": ["By symmetry, the optical modes are 2A1 + 2B1, seen in Raman spectra alone; 4B2 + 6E, seen in both Raman and infrared spectra; and A2, seen in neither.", "The lines are at their harmonic, transverse frequencies. Stability away from Γ wasn't calculated. Only some are described one by one, mostly the strongest. Intensities are areas, averaged over directions and for a mole of the formula as it's written. A relative one has the largest as 100. Brackets give the direction of the field that is absorbed. Only the main shares of the kinetic energy are given. A line with no motion named may still stretch bonds.", "The values leave out spin–orbit coupling.", "The remaining notes are on the crystal's structure and ground state.", "r²SCAN+rVV10 puts Cu's and Ag's filled d levels too high, so such a compound's gap is typically 0.6 to 1.1 eV too narrow, and can close.", "With spin–orbit coupling a gap in r²SCAN+rVV10 is usually too narrow, so it needn't be nearer the real one than the gap without."], "caution": "Some of these results are doubtful; see the notes after them.", "structure": {"cell": {"a": 6.117, "c": 11.784}, "sites": [["Cu", "4d", 0, 0.5, 0.25], ["Cd", "2a", 0, 0, 0], ["Si", "2b", 0, 0, 0.5], ["Te", "8i", 0.2299, 0.2299, 0.3651]], "relaxed_in": "r²SCAN+rVV10", "starting_structure": "a calculated one from the Materials Project"}, "values": {"infrared_active_lines": 10, "strongest_line_cm-1": null}, "ground_state": {"method": "r²SCAN+rVV10", "program": "dft", "energy_above_hull_meV_per_atom": 6, "magnetic_order": "none"}, "notes_on_the_results": {"notes": ["The response to a field didn't converge with the k-points. The DFT code puts the error of ε∞ at 0.65. So the spectrum's numbers are only as calculated, and none but the number of lines counts as a value.", "Of the other modes, the infrared spectrum allows those at 69 and 83 cm⁻¹, and forbids those at 65, 134, 136, 150 and 173 cm⁻¹.", "The Born charges, as means over directions and each element's atoms, are 0.79 for Cu, 2.35 for Cd, 2.16 for Si and −1.52 for Te.", "The highest longitudinal wave lies at 363 cm⁻¹."]}, "run_times": {"this_property": ["r²SCAN+rVV10 finite-difference Γ-point phonons with their ground state (8 atoms, 200 k-points): 5.6 min on 16 vCPUs (AMD EPYC).", "r²SCAN DFPT permittivity and Born charges with their ground state (8 atoms, 200 k-points, 800-point k-mesh for the field's response in a reduced basis): 5.6 min on 16 vCPUs (AMD EPYC).", "r²SCAN DFPT permittivity and Born charges with their ground state (8 atoms, 800 k-points, 1,920-point k-mesh for the field's response in a reduced basis): 10 min on 32 vCPUs (AMD EPYC).", "Together these used 8.4 vCPU-hours."]}}